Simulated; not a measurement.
{"series": "insertion in a surface bond, as the reaction changes (crystal: Si; face: (001)-2×1; cover of the other sites: H; a guest atom: with one Ge atom just under the site; at a surface Si atom)", "what_changes": "the reaction", "about": "These values are gathered from the members' own records, and the series may have further members that aren't given here. A pair of members is compared in the methods that have both. The methods disagree on it if two put it in opposite orders, each by more than any stated margin, and it's otherwise too close to tell if one is within that margin. Signs are counted likewise. A percentage is null where the mean size is within the margin. Agreement between methods doesn't show that they're right.", "quantities": [{"quantity": "the largest rise on the whole way from the reactants to the products, any desorption included, in eV", "methods_and_checks": [{"for": ["SiCl₂(g) + H* → SiHCl₂*"], "about": "Plane-wave PAW DFT on slabs in the DFT code, with no zero-point terms. A learned potential proposed the structures, r²SCAN+rVV10 converged them, and any other method is a single point on those. This sort of step hasn't been checked against measurements. Where 17 of our saddles' energies from the gas were set against experiments, mostly for small molecules on silicon and metals, r²SCAN+rVV10 was off by 0.38 eV on average (70% of their mean size), and too low in 16. On the same structures the error was 0.30 eV (55%) in rev-vdW-DF2, 0.28 eV (51%) in RPBE. RPBE has no dispersion term, so can put a state that dispersion binds, as it does a large adsorbed molecule, far too high. The methods' agreement is therefore also counted without it."}, {"for": ["SiH₂(g) + H* → SiH₃*"], "about": "Plane-wave PAW DFT on slabs in the DFT code, with no zero-point terms. A learned potential proposed the structures, r²SCAN+rVV10 converged them, and any other method is a single point on those. This sort of step hasn't been checked against measurements. Where 17 of our saddles' energies from the gas were set against experiments, mostly for small molecules on silicon and metals, r²SCAN+rVV10 was off by 0.38 eV on average (70% of their mean size), and too low in 16. On the same structures the error was 0.30 eV (55%) in rev-vdW-DF2, 0.28 eV (51%) in RPBE. RPBE has no dispersion term, so can put a state that dispersion binds, as it does a large adsorbed molecule, far too high. The methods' agreement is therefore also counted without it. A value “on a cluster” is a hybrid's on the slab, corrected to the named method on a cluster that is cut from it, and so isn't independent of that hybrid's."}], "members": [{"member": "SiCl₂(g) + H* → SiHCl₂*", "r²SCAN+rVV10": 0.56, "HSE06-D3(BJ)": 0.75, "rev-vdW-DF2": 0.65, "RPBE": 0.72, "ωB97M-V": 0.83}, {"member": "SiH₂(g) + H* → SiH₃*", "note": "No saddle was found. Its own record lists a doubt.", "r²SCAN+rVV10": 0.0}]}, {"quantity": "the reaction energy, in eV", "methods_and_checks": [{"for": ["SiCl₂(g) + H* → SiHCl₂*"], "about": "Plane-wave PAW DFT on slabs in the DFT code, with no zero-point terms. A learned potential proposed the structures, r²SCAN+rVV10 converged them, and any other method is a single point on those. This sort of step hasn't been checked against measurements. Where 17 of our saddles' energies from the gas were set against experiments, mostly for small molecules on silicon and metals, r²SCAN+rVV10 was off by 0.38 eV on average (70% of their mean size), and too low in 16. On the same structures the error was 0.30 eV (55%) in rev-vdW-DF2, 0.28 eV (51%) in RPBE. RPBE has no dispersion term, so can put a state that dispersion binds, as it does a large adsorbed molecule, far too high. The methods' agreement is therefore also counted without it."}, {"for": ["SiH₂(g) + H* → SiH₃*"], "about": "Plane-wave PAW DFT on slabs in the DFT code, with no zero-point terms. A learned potential proposed the structures, r²SCAN+rVV10 converged them, and any other method is a single point on those. This sort of step hasn't been checked against measurements. Where 17 of our saddles' energies from the gas were set against experiments, mostly for small molecules on silicon and metals, r²SCAN+rVV10 was off by 0.38 eV on average (70% of their mean size), and too low in 16. On the same structures the error was 0.30 eV (55%) in rev-vdW-DF2, 0.28 eV (51%) in RPBE. RPBE has no dispersion term, so can put a state that dispersion binds, as it does a large adsorbed molecule, far too high. The methods' agreement is therefore also counted without it. A value “on a cluster” is a hybrid's on the slab, corrected to the named method on a cluster that is cut from it, and so isn't independent of that hybrid's."}], "members": [{"member": "SiCl₂(g) + H* → SiHCl₂*", "r²SCAN+rVV10": -2.01, "HSE06-D3(BJ)": -2.15, "rev-vdW-DF2": -1.72, "RPBE": -1.18, "ωB97M-V": -1.79}, {"member": "SiH₂(g) + H* → SiH₃*", "note": "Its own record lists a doubt.", "r²SCAN+rVV10": -2.98, "CCSD(T) on a cluster": -2.74, "HSE06-D3(BJ)": -3.04, "rev-vdW-DF2": -2.75, "RPBE": -2.48, "ωB97M-V": -2.67}], "agreement": {"margin": 0.03, "all methods but RPBE and CCSD(T) on a cluster": {"on_each_member's_sign": {"agree": 2, "disagree": 0}, "on_each_pair's_order": {"agree": 1, "disagree": 0}}, "all methods": {"on_each_member's_sign": {"agree": 2, "disagree": 0}, "on_each_pair's_order": {"agree": 1, "disagree": 0}}, "HSE06-D3(BJ) against r²SCAN+rVV10": {"on_each_member's_sign": {"agree": 2, "disagree": 0}, "on_each_pair's_order": {"agree": 1, "disagree": 0}, "mean_difference": -0.1, "mean_absolute_difference_as_percent_of_the_mean_size": 4.0, "mean_absolute_difference_in_changes_between_members_as_percent_of_their_mean_size": 8.2}, "rev-vdW-DF2 against r²SCAN+rVV10": {"on_each_member's_sign": {"agree": 2, "disagree": 0}, "on_each_pair's_order": {"agree": 1, "disagree": 0}, "mean_difference": 0.26, "mean_absolute_difference_as_percent_of_the_mean_size": 10.4, "mean_absolute_difference_in_changes_between_members_as_percent_of_their_mean_size": 6.2}, "ωB97M-V against r²SCAN+rVV10": {"on_each_member's_sign": {"agree": 2, "disagree": 0}, "on_each_pair's_order": {"agree": 1, "disagree": 0}, "mean_difference": 0.265, "mean_absolute_difference_as_percent_of_the_mean_size": 10.6, "mean_absolute_difference_in_changes_between_members_as_percent_of_their_mean_size": 9.3}, "RPBE against r²SCAN+rVV10": {"on_each_member's_sign": {"agree": 2, "disagree": 0}, "on_each_pair's_order": {"agree": 1, "disagree": 0}, "mean_difference": 0.665, "mean_absolute_difference_as_percent_of_the_mean_size": 26.7, "mean_absolute_difference_in_changes_between_members_as_percent_of_their_mean_size": 34.0}}}]}